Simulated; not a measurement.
{"formula": "Sm2Pt6P3", "space_group": "I4_1/amd", "property": "relaxed structure and formation energy", "method": {"name": "r²SCAN", "program": "our DFT code", "known_error": "On compounds of trivalent lanthanides with 4f in the core in our tests, it missed measured volumes by 1.5% and five formation enthalpies by 0.1 eV per atom on average. Its competing phases and elements may have used any of our builds. Put on one zero, their energies agreed within 0.13 meV per atom in nine of ten, but about one magnetic run in fifty ended in another state."}, "notes": ["A learned potential took the relaxation's first steps, and DFT finished it. No distortion of lower symmetry was looked for, except any that an order of spins or orbitals brings, so the crystal may be unstable against one.", "The values with spin–orbit coupling rest on a further run, with no atom moved. All the others leave it out. In our tests on six compounds, our DFT code and VASP differed by 0.01 eV per atom on average in the coupling's effect on the formation energy. The coupling's change in the states at the Fermi level is from a coarse mesh of k-points, which in our tests left it up to 0.06 per eV per atom off.", "The hull is built from a list of measured and predicted phases of these elements, in the same method. Most of those were relaxed by a learned potential and then loosely by DFT, which in a few left the potential's cell as it was.", "The states at the Fermi level are averaged over about 0.1 eV.", "A label such as Pt1 counts that element's sites, in the structure's order.", "Our list of phases has no other structure of this formula, so none was compared.", "Sm is calculated as trivalent, with its 4f electrons held in the core, so their moment and levels are left out. Its PAW file is pslibrary's, regenerated with an added f projector that was set by agreement with VASP.", "Holding 4f in the core leaves false steps in formation energy from one lanthanide to the next. The energy above the hull mostly cancels these steps. A frozen 4f shell overstates the lanthanides' contraction.", "Its values with spin–orbit coupling are our DFT code's without it, plus the changes that VASP finds in r²SCAN, since our DFT code can't add it with our PAW files that hold 4f electrons in the core."], "values": {"formation_energy_eV_per_atom": -1.102, "energy_above_hull_meV_per_atom": 1, "band_gap_eV": 0.0, "states_at_fermi_level_per_eV_per_atom": 0.47, "unenhanced_sommerfeld_coefficient_mJ_per_K2_per_mol_of_atoms": 1.11, "density_g_per_cm3": 13.48, "volume_Å3_per_atom": 17.52, "magnetic_order_without_4f_moments": "none", "formation_energy_with_spin_orbit_eV_per_atom": -1.068, "band_gap_with_spin_orbit_eV": 0.0, "states_at_fermi_level_with_spin_orbit_per_eV_per_atom": 0.47, "dimensions_of_bonding": 3, "is_polar": false, "nearest_neighbours_Å": {"Pt–P": 2.33, "Sm–P": 3.05}, "neighbours": {"Sm": "6 P (2 at 3.05 and 4 at 3.14 Å) and 9 Pt at 3.10 to 3.37 Å [SmP₆ trigonal prism]", "Pt1": "3 P (1 at 2.33 and 2 at 2.34 Å) and 5 Sm (4 at 3.12 and 1 at 3.37 Å) [PtP₃ trigonal plane]", "Pt2": "2 P at 2.35 Å (122° apart), 8 Pt (4 at 2.91, 2 at 2.98 and 2 at 3.05 Å) and 2 Sm at 3.10 Å", "Pt3": "2 P at 2.39 Å (118° apart), 8 Pt (6 at 2.91 and 2 at 2.98 Å) and 2 Sm at 3.17 Å", "P1": "4 Pt at 2.34 Å and 4 Sm at 3.05 Å", "P2": "5 Pt (1 at 2.33, 2 at 2.35 and 2 at 2.39 Å) and 4 Sm at 3.14 Å"}, "lowest_mixture_of_other_formulas": [{"formula": "SmPt3P", "space_group": "P4mm", "share_of_atoms": 0.795, "formation_energy_eV_per_atom": -1.121, "structure_is_by_analogy": true}, {"formula": "PtP2", "space_group": "Pa-3", "share_of_atoms": 0.136, "formation_energy_eV_per_atom": -0.794, "structure_is_from": "the Materials Project"}, {"formula": "SmPtP", "space_group": "P-6m2", "share_of_atoms": 0.068, "formation_energy_eV_per_atom": -1.524, "structure_is_from": "the Materials Project"}], "energy_above_that_mixture_meV_per_atom": 1}, "structure": {"origin_choice": 2, "cell": {"a": 4.11, "c": 45.646}, "sites": [["Sm", "8e", 0, 0.25, 0.1745], ["Pt", "8e", 0, 0.25, 0.1007], ["Pt", "8e", 0, 0.25, 0.2747], ["Pt", "8e", 0, 0.25, 0.7726], ["P", "4a", 0, 0.75, 0.125], ["P", "8e", 0, 0.25, 0.0496]], "relaxed_in": "r²SCAN", "before_relaxation": {"source": "a calculated one from the Materials Project", "space_group": "I4_1/amd", "origin_choice": 2, "cell": {"a": 4.128, "c": 46.092}, "sites": [["Sm", "8e", 0, 0.25, 0.1744], ["Pt", "8e", 0, 0.25, 0.1008], ["Pt", "8e", 0, 0.25, 0.2747], ["Pt", "8e", 0, 0.25, 0.7727], ["P", "4a", 0, 0.75, 0.125], ["P", "8e", 0, 0.25, 0.0499]]}}, "notes_on_the_results": {"notes": ["Through its 6 P, Sm shares faces with 2 Sm, edges with 2 Sm and 9 Pt, and corners with 8 Sm (Sm–P–Sm 123 to 136°) and 10 Pt. Through its 3 P, Pt1 shares edges with 5 Sm, and corners with 2 Sm and 10 Pt (Pt–P–Pt 103 to 123°). Through their 2 P, Pt2 and Pt3 each share edges with 2 Sm, and corners with 4 Sm and 8 Pt (Pt–P–Pt 76 to 122°).", "The formation energy is relative to rhombohedral Sm, fcc Pt and black P (measured enthalpies usually start from red P or else from white P, which lies higher).", "The relaxed crystal is itself among the listed phases, one from the Materials Project, and the Materials Project or the COD lists a sample in its space group.", "No lower state came from starting with parallel or opposed spins."]}, "run_times": {"relaxation_and_ground_state": ["The learned potential PET-OMat, first guess at the structure, which DFT may not use (22 atoms): 10 s on 4 vCPUs (AMD EPYC).", "Our DFT code, r²SCAN single point, 3 runs (22 atoms): from 18 s (81 k-points, light settings) to 39 s (144 k-points, light settings) on 4 vCPUs (AMD EPYC), summing to 96 s.", "Our DFT code, r²SCAN single point, 12 runs: from 7 s (22 atoms, 81 k-points, spin-polarised, light settings) to 53 s (44 atoms, 72 k-points, spin-polarised, light settings) on 16 vCPUs (AMD EPYC), summing to 3.2 min.", "Our DFT code, r²SCAN relaxation, 2 runs (22 atoms): 12 s (121 k-points, 5 steps) and 22 s (288 k-points, 4 steps) on 16 vCPUs (AMD EPYC).", "Our DFT code, r²SCAN single point with band energies (22 atoms, 121 k-points, bands at 73 k-points): 18 s on 16 vCPUs (AMD EPYC)."]}}